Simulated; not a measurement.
{"formula": "C15H12BrClN2O3", "space_group": "Cc", "property": "relaxed structure and formation energy", "method": {"name": "r²SCAN+rVV10", "program": "dft", "known_error": "On molecular and organic crystals with hydrogen in our tests, none with a Hubbard U, it put 14 formation energies 0.1 eV per atom below their measured enthalpies, and made volumes 5% too small, on average. Its competing phases and elements may have used any of our builds. Put on one zero, their energies agreed within 0.13 meV per atom in nine of ten, but about one magnetic run in fifty ended in another state."}, "notes": ["The hull is built from a list of measured and predicted phases of these elements, in the same method. Most of those were relaxed by a learned potential and then loosely by DFT, which in a few left the potential's cell as it was.", "The formation energy leaves out zero-point energy, which matters with so much hydrogen, and in our tests those of compounds rich in N–H bonds lay 0.06 to 0.19 eV per atom below their measured enthalpies.", "The cohesive energy is relative to free atoms, and not to free molecules.", "An organic compound can lie far above the hull and still keep, since its bonds change only over high barriers.", "The groups are judged by their atoms' distances, and leave out bonds to metals.", "A label such as C1 counts that element's sites, in the structure's order.", "The formation energy is relative to graphite, H₂ molecules, O₂ molecules, N₂ molecules, solid Br₂ and Cl₂ molecules.", "Our list of phases has no other structure of this formula, so none was compared.", "In a crystal of molecules, the gap in r²SCAN+rVV10 was typically 35 to 45% narrower than by G₀W₀ in our tests."], "values": {"formation_energy_eV_per_atom": -0.156, "energy_above_hull_meV_per_atom": 323, "cohesive_energy_eV_per_atom": 5.0, "band_gap_eV": 2.53, "gap_is_direct": true, "least_direct_gap_eV": 2.53, "density_g_per_cm3": 1.79, "volume_Å3_per_atom": 10.46, "magnetic_order": "none", "covalent_groups_of_non_metals_per_formula_unit": {"C15H12BrClN2O3": 1}, "dimensions_of_bonding": 0, "is_polar": true, "nearest_neighbours_Å": {"H–O": 1.01, "H–N": 1.02, "C–H": 1.08, "C–O": 1.23, "C–N": 1.29, "C–C": 1.38, "C–Cl": 1.74, "C–Br": 1.89}, "neighbours": {"C1, C2, C4, C8, C12 and C14": "1 H at 1.08 Å and 2 C at 1.38 to 1.40 Å (C–C–C 119 to 122°)", "C3": "3 H at 1.09 Å and 1 O at 1.43 Å", "C5": "2 C at 1.38 and 1.40 Å (122° apart) and 1 Br at 1.89 Å", "C6": "2 C at 1.38 and 1.39 Å (121° apart) and 1 Cl at 1.74 Å", "C7 and C15": "1 O at 1.34 to 1.36 Å and 2 C at 1.39 to 1.42 Å", "C9 and C13": "3 C at 1.40 to 1.48 Å", "C10": "1 H at 1.09 Å, 1 N at 1.29 Å and 1 C at 1.45 Å (N–C–C 118°)", "C11": "1 O at 1.23 Å, 1 N at 1.37 Å and 1 C at 1.48 Å", "H1, H2, H3, H4, H5, H7, H8, H9, H11 and H12": "1 C at 1.08 to 1.09 Å", "H6": "1 O at 1.01 Å, facing 1 N at 1.59 Å (O–H···N 148°)", "H10": "1 N at 1.02 Å, facing 1 O at 1.86 Å (N–H···O 129°)", "O1": "1 H at 1.01 Å and 1 C at 1.34 Å", "O2": "1 C at 1.23 Å", "O3": "2 C at 1.36 and 1.43 Å (119° apart)", "N1": "1 C at 1.29 Å and 1 N at 1.34 Å (C–N–N 120°)", "N2": "1 H at 1.02 Å, 1 N at 1.34 Å and 1 C at 1.37 Å (N–N–C 118°)", "Br": "1 C at 1.89 Å", "Cl": "1 C at 1.74 Å"}, "lowest_mixture_of_other_formulas": [{"formula": "C", "share_of_atoms": 0.426}, {"formula": "H2O", "space_group": "R-3", "share_of_atoms": 0.176, "formation_energy_eV_per_atom": -1.067, "structure_is_from": "the Materials Project"}, {"formula": "NH4Br", "space_group": "P-43m", "share_of_atoms": 0.176, "formation_energy_eV_per_atom": -0.6, "structure_is_from": "the Materials Project"}, {"formula": "NH4Cl", "space_group": "P-43m", "share_of_atoms": 0.176, "formation_energy_eV_per_atom": -0.706, "structure_is_from": "the Materials Project"}, {"formula": "CO2", "space_group": "Pa-3", "share_of_atoms": 0.044, "formation_energy_eV_per_atom": -1.384, "structure_is_from": "the Materials Project"}], "energy_above_that_mixture_meV_per_atom": 323}, "structure": {"cell": {"a": 10.372, "b": 12.774, "c": 10.767, "beta": 94.54}, "sites": [["C", "4a", 0, 0.0215, 0], ["C", "4a", 0.0078, 0.1053, 0.0822], ["C", "4a", 0.0255, 0.2762, 0.2443], ["C", "4a", 0.1532, 0.358, 0.8009], ["C", "4a", 0.1624, 0.2692, 0.7284], ["C", "4a", 0.1955, 0.353, 0.9268], ["C", "4a", 0.2139, 0.1752, 0.7769], ["C", "4a", 0.2476, 0.2622, 0.9789], ["C", "4a", 0.257, 0.1725, 0.9052], ["C", "4a", 0.3059, 0.0767, 0.9627], ["C", "4a", 0.359, 0.1813, 0.3655], ["C", "4a", 0.4006, 0.3681, 0.3403], ["C", "4a", 0.4059, 0.2819, 0.4208], ["C", "4a", 0.4454, 0.4656, 0.3789], ["C", "4a", 0.4593, 0.297, 0.5444], ["H", "4a", 0.02, 0.3534, 0.2867], ["H", "4a", 0.0382, 0.0536, 0.5319], ["H", "4a", 0.0551, 0.0948, 0.1745], ["H", "4a", 0.1264, 0.2529, 0.2406], ["H", "4a", 0.1108, 0.429, 0.761], ["H", "4a", 0.2562, 0.0325, 0.7588], ["H", "4a", 0.2793, 0.2575, 0.0771], ["H", "4a", 0.3327, 0.0765, 0.0629], ["H", "4a", 0.3605, 0.3559, 0.2455], ["H", "4a", 0.3765, 0.1046, 0.5365], ["H", "4a", 0.437, 0.469, 0.8149], ["H", "4a", 0.4742, 0.2806, 0.7984], ["O", "4a", 0.2202, 0.0915, 0.7033], ["O", "4a", 0.3257, 0.1724, 0.2535], ["O", "4a", 0.4633, 0.2132, 0.6219], ["N", "4a", 0.3128, 0.0053, 0.3934], ["N", "4a", 0.3537, 0.0968, 0.4432], ["Br", "4a", 0.0955, 0.2719, 0.56], ["Cl", "4a", 0.1757, 0.4624, 0.0191]], "relaxed_in": "r²SCAN+rVV10", "before_relaxation": {"source": "a measured one from the Crystallography Open Database", "space_group": "Cc", "cell": {"a": 10.883, "b": 12.863, "c": 10.95, "beta": 96.03}, "sites": [["C", "4a", 0, 0.0271, 0], ["C", "4a", 0.0081, 0.1082, 0.0791], ["C", "4a", 0.0255, 0.2794, 0.2424], ["C", "4a", 0.1571, 0.3547, 0.8022], ["C", "4a", 0.1642, 0.2676, 0.7305], ["C", "4a", 0.1988, 0.3492, 0.9249], ["C", "4a", 0.2135, 0.1748, 0.7773], ["C", "4a", 0.2481, 0.2597, 0.9766], ["C", "4a", 0.2559, 0.171, 0.9035], ["C", "4a", 0.305, 0.0742, 0.9605], ["C", "4a", 0.3599, 0.1791, 0.3675], ["C", "4a", 0.4033, 0.3656, 0.3414], ["C", "4a", 0.4088, 0.2793, 0.4221], ["C", "4a", 0.447, 0.4593, 0.381], ["C", "4a", 0.4611, 0.2942, 0.5436], ["H", "4a", 0.0194, 0.3438, 0.2856], ["H", "4a", 0.0302, 0.0378, 0.5258], ["H", "4a", 0.0457, 0.0987, 0.1586], ["H", "4a", 0.1109, 0.2624, 0.2388], ["H", "4a", 0.1246, 0.4163, 0.7682], ["H", "4a", 0.2455, 0.0421, 0.7431], ["H", "4a", 0.2762, 0.2577, 0.0598], ["H", "4a", 0.331, 0.0713, 0.0441], ["H", "4a", 0.3693, 0.3578, 0.2604], ["H", "4a", 0.3817, 0.103, 0.5237], ["H", "4a", 0.4413, 0.4845, 0.8273], ["H", "4a", 0.4865, 0.2748, 0.7847], ["O", "4a", 0.2188, 0.0926, 0.7029], ["O", "4a", 0.3271, 0.1705, 0.2579], ["O", "4a", 0.4656, 0.2106, 0.6211], ["N", "4a", 0.3113, 0.0051, 0.3933], ["N", "4a", 0.3542, 0.0967, 0.4441], ["Br", "4a", 0.102, 0.2729, 0.5627], ["Cl", "4a", 0.1843, 0.4593, 0.0168]]}}, "measured": ["Measured at 298 K: a = 10.883 Å, b = 12.863 Å, c = 10.950 Å and β = 96.03° (Hou, Acta Crystallographica E, 2009; COD 2221483). The relaxed volume is 6.7% smaller. In the measured cell, the relaxed fractional coordinates put every atom but H within 0.10 Å of its measured place, and every H within 0.25 Å. A measured place of H is often rough, above all where it was found with X-rays, which hardly see H and put it too near the atom that it is bonded to."], "notes_on_the_results": {"notes": ["DFT reaches this structure both by itself and after a learned potential has taken the relaxation's first steps. No distortion of lower symmetry was looked for, except any that an order of spins or orbitals brings, so the crystal may be unstable against one.", "Its volume ends 7% smaller than in the measured structure from which it began. The calculation leaves out thermal and zero-point expansion.", "The strongest bonds, judged by their lengths, form separate C₁₅H₁₂O₃N₂BrCl groups, and the shortest contact between those is H–H at 2.18 Å. Between atoms other than H it is O–O at 3.15 Å.", "No moments survive from a start with parallel spins.", "The band gap is direct, at the zone-boundary point k = (0, 1, 0). The valence bands are as high at Γ, to within 0.01 eV. Here k is in the reciprocal axes of the conventional cell."]}, "run_times": {"relaxation_and_ground_state": ["The learned potential PET-MAD, first guess at the structure, which DFT may not use (68 atoms): 52 s on 4 vCPUs (AMD EPYC).", "r²SCAN+rVV10 single point, 2 runs (68 atoms, spin-polarised): 21 s (18 k-points) and 39 s (16 k-points) on 16 vCPUs.", "r²SCAN+rVV10 relaxation, 5 runs (68 atoms): from 18 s (8 k-points, 2 steps) to 80 s (16 k-points, 14 steps) on 16 vCPUs, summing to 3.0 min.", "r²SCAN+rVV10 single point with band energies, 2 runs (68 atoms, 18 k-points): 23 s (bands at 34 k-points) and 62 s (bands at 52 k-points) on 16 vCPUs.", "Together these used 90 vCPU-minutes."]}}